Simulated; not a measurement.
{"formula": "Ag2InGaSe4", "space_group": "I-4", "property": "surface energy and band edges", "of": {"face": "(1 1 0)", "terminations": ["Se, with AgIn at 0.14 Å beneath it as cut", "AgGaSe2, with Se at 2.00 Å beneath it as cut"]}, "method": {"name": "r²SCAN+rVV10 on a slab, with HSE06 for the band edges that are marked so", "program": "dft", "known_error": "In our tests on ten faces, ionisation energies were on average 0.4 eV off in HSE06 and 0.8 in r²SCAN, and up to 1.1 and 1.7 too low (MgO), and seven faces' affinities 0.3 and 0.4 eV off on average, and up to 0.9 and 1.2; the surface energy is untested."}, "notes": ["The cut breaks 4.1 Ag–Se (2.63 to 2.65 Å), 2.1 Ga–Se (2.41 Å) and 2.1 In–Se (2.60 Å) bonds per nm², for the two new faces together.", "The slab's two sides differ, so its energy and stress are their means, and any pair of numbers is in the order of the terminations.", "The slab is bare and stoichiometric. A learned potential (PET-OMat) chose its cut and starting positions, from which r²SCAN+rVV10 relaxed it, with its middle held. A reconstruction may have been missed.", "The remaining notes are on the crystal's structure and ground state.", "r²SCAN+rVV10 puts Cu's and Ag's filled d levels too high, so such a compound's gap is typically 0.6 to 1.1 eV too narrow, and can close."], "structure": {"cell": {"a": 6.048, "c": 11.377}, "sites": [["Ag", "2a", 0, 0, 0], ["Ag", "2c", 0, 0.5, 0.25], ["In", "2b", 0, 0, 0.5], ["Ga", "2d", 0, 0.5, 0.75], ["Se", "8g", 0.2316, 0.2643, 0.6312]], "relaxed_in": "r²SCAN+rVV10", "starting_structure": "a calculated one from the Materials Project", "slab": {"atoms": 40, "thickness_A": 21.4, "surface_cell": {"a": 7.12, "b": 7.12, "gamma": 106.1}}}, "values": {"mean_surface_energy_J_per_m2": 0.46, "ionisation_energy_eV": [5.64, 5.69], "electron_affinity_eV": [5.04, 5.08], "ionisation_energy_hse06_eV": [5.99, 6.04], "electron_affinity_hse06_eV": [4.8, 4.85], "mean_tensile_surface_stress_averaged_over_directions_N_per_m": 0.7, "outer_atoms_move_out_from_slab_middle_A": [{"Se": 0.42}, {"Se": {"least": 0.01, "greatest": 0.48}, "Ag": -0.61, "Ga": -0.56}]}, "ground_state": {"method": "r²SCAN+rVV10", "program": "dft", "energy_above_hull_meV_per_atom": 1, "magnetic_order": "none"}, "run_times": {"this_property": ["The learned potential PET-OMat, first guess at the structure, which DFT may not use (8 atoms): 8 s on 4 vCPUs (Intel Xeon).", "The learned potential PET-OMat, screening and relaxations of candidate slabs, 3 runs (at most 128 atoms): from 73 s (1 face) to 4.6 min (14 faces) on 16 vCPUs (Intel Xeon), summing to 7.0 min.", "r²SCAN+rVV10 single point, 21 runs: from 12 s (8 atoms, 170 k-points) to 11 min (128 atoms, 18 k-points, cell with vacuum) on 16 vCPUs (AMD EPYC), summing to 32 min.", "r²SCAN+rVV10 single point, 2 runs (8 atoms): 12 s (128 k-points) and 24 s (140 k-points) on 4 vCPUs (AMD EPYC).", "r²SCAN+rVV10 relaxation in a fixed cell, 8 runs (cell with vacuum): from 44 s (24 atoms, 16 k-points, 5 steps) to 4.5 min (64 atoms, 8 k-points, 6 steps) on 16 vCPUs (AMD EPYC), summing to 11 min.", "r²SCAN+rVV10 single point with band energies, 4 runs (cell with vacuum): from 56 s (32 atoms, 20 k-points, bands at 20 k-points) to 3.0 min (64 atoms, 10 k-points, bands at 17 k-points) on 16 vCPUs (AMD EPYC), summing to 6.6 min.", "r²SCAN+rVV10 single point with band energies, 2 runs (8 atoms, bands at 1 k-point): 11 s (75 k-points) and 12 s (5×5×5 k-mesh) on 4 vCPUs (AMD EPYC).", "HSE06 single point (8 atoms, 75 k-points): 16 s on 16 vCPUs (AMD EPYC).", "HSE06 single point, 4 runs (cell with vacuum): from 8.2 min (24 atoms, 9 k-points) to 15 min (40 atoms, 3 k-points) on 16 vCPUs (AMD EPYC), summing to 40 min.", "Together these used 26 vCPU-hours.", "These runs were for 5 cuts of its faces together."]}}